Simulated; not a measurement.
{"formula": "Na6Si3OS8", "space_group": "P2_1/c", "property": "the gap in a hybrid made for molecules, with unscreened exchange at long range", "method": {"name": "a long-range corrected hybrid, starting from the crystal as relaxed in r²SCAN", "program": "dft", "settings": {"hybrid": "CAM-B3LYP"}, "run_in": "CAM-B3LYP", "as_run": ["The DFT code calculated the crystal as relaxed in r²SCAN, with no atom moved, in CAM-B3LYP, which has 19% exact exchange at short range and 65% at long range, with parameters fitted to molecules."], "in_general": "CAM-B3LYP (Yanai et al., 2004) and LC-ωPBE (Vydrov and Scuseria, 2006) lack a crystal's screening. Spin–orbit coupling and zero-point motion are left out. Allowing for those, in our tests CAM-B3LYP's gaps were 1 to 3 eV too wide in semiconductors and main-group oxides, and LC-ωPBE's 4 to 5, reaching 5 and 7 with partly filled d shells. CAM-B3LYP was within about 1 eV in alkali halides and alkaline-earth fluorides. The DFT code gives the levels and the moments. Our own scripts find the band edges, taking levels between the k-mesh's points from a like hybrid of shorter range."}, "notes": ["The DFT code calculated the crystal as relaxed in r²SCAN, with no atom moved, in CAM-B3LYP, which has 19% exact exchange at short range and 65% at long range, with parameters fitted to molecules."], "values": {"band_gap_by_CAM-B3LYP_in_eV": 7.43}, "structure": {"cell": {"a": 6.798, "b": 14.33, "c": 17.489, "beta": 112.23}, "sites": [["Na", "4e", 0.0105, 0.0744, 0.0888], ["Na", "4e", 0.0712, 0.6521, 0.8626], ["Na", "4e", 0.1024, 0.1861, 0.3256], ["Na", "4e", 0.2739, 0.0622, 0.5277], ["Na", "4e", 0.3485, 0.5011, 0.2919], ["Na", "4e", 0.4592, 0.1726, 0.9869], ["Si", "4e", 0.1911, 0.6462, 0.6509], ["Si", "4e", 0.3043, 0.643, 0.1246], ["Si", "4e", 0.4884, 0.2321, 0.1754], ["O", "4e", 0.1874, 0.7417, 0.1295], ["S", "4e", 0.0869, 0.5381, 0.1229], ["S", "4e", 0.1026, 0.1164, 0.843], ["S", "4e", 0.2092, 0.2464, 0.072], ["S", "4e", 0.2464, 0.6757, 0.3417], ["S", "4e", 0.2863, 0.5622, 0.574], ["S", "4e", 0.4116, 0.141, 0.2603], ["S", "4e", 0.4179, 0.6357, 0.0301], ["S", "4e", 0.4365, 0.6289, 0.775]], "relaxed_in": "r²SCAN", "starting_structure": "a measured one from the Crystallography Open Database"}, "notes_on_the_results": {"notes": ["Band gap (CAM-B3LYP): 7.43 eV, indirect, from the zone-boundary point k = (0.5, 0, 0) to Γ. The least direct gap is 7.52 eV, at Γ. r²SCAN's own gap is 4.09 eV, and its least direct gap is 4.17 eV. Here k is in the reciprocal axes of the conventional cell."]}, "run_times": {"this_calculation": ["CAM-B3LYP single point (72 atoms, 4 k-points): 4.9 min on 32 vCPUs (AMD EPYC).", "The DFT code, double-range-separated hybrid single point with band energies (72 atoms, 4 k-points, bands at 7 k-points): 44 min on 32 vCPUs (AMD EPYC).", "Together these used 26 vCPU-hours."]}}